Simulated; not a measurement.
{"formula": "C19H16N2", "space_group": "P-1", "property": "band gap", "method": {"name": "HSE06, without phonons or spin–orbit coupling, but for the values that name the coupling", "program": "dft", "known_error": ""}, "notes": ["Coordinates of k are in the reciprocal axes of the conventional cell."], "structure": {"cell": {"a": 4.565, "b": 12.574, "c": 11.991, "alpha": 100.93, "beta": 91.66, "gamma": 95.74}, "sites": [["C", "2i", -0.0344, 0.2972, 0.0282], ["C", "2i", 0.0183, 0.0489, 0.697], ["C", "2i", 0.055, 0.6071, 0.745], ["C", "2i", 0.0717, 0.9573, 0.745], ["C", "2i", 0.0686, 0.2947, 0.2259], ["C", "2i", 0.08, 0.2475, 0.1112], ["C", "2i", 0.1648, 0.6069, 0.9415], ["C", "2i", 0.1277, 0.1323, 0.3159], ["C", "2i", 0.1768, 0.5577, 0.8273], ["C", "2i", 0.1778, 0.1503, 0.7342], ["C", "2i", 0.2491, 0.6826, 0.4333], ["C", "2i", 0.1925, 0.2427, 0.3142], ["C", "2i", 0.2939, 0.9691, 0.8304], ["C", "2i", 0.2857, 0.0898, 0.3988], ["C", "2i", 0.3235, 0.4556, 0.7946], ["C", "2i", 0.3942, 0.1597, 0.8201], ["C", "2i", 0.4682, 0.7467, 0.5223], ["C", "2i", 0.3912, 0.303, 0.3996], ["C", "2i", 0.4533, 0.0701, 0.8676], ["H", "2i", -0.021, 0.26, 0.9395], ["H", "2i", 0.0276, 0.7046, 0.4524], ["H", "2i", 0.0628, 0.5702, 0.6558], ["H", "2i", 0.1364, 0.2192, 0.6961], ["H", "2i", 0.2481, 0.5952, 0.4291], ["H", "2i", 0.1807, 0.1724, 0.0869], ["H", "2i", 0.2578, 0.5691, 0.0067], ["H", "2i", 0.2984, 0.7006, 0.3497], ["H", "2i", 0.2546, 0.3962, 0.8471], ["H", "2i", 0.2955, 0.9311, 0.4341], ["H", "2i", 0.3441, 0.8997, 0.8661], ["H", "2i", 0.2732, 0.4181, 0.7055], ["H", "2i", 0.3705, 0.9206, 0.0676], ["H", "2i", 0.4789, 0.7621, 0.1491], ["H", "2i", 0.4455, 0.3894, 0.4024], ["H", "2i", 0.4367, 0.5264, 0.1934], ["N", "2i", 0.1995, 0.9813, 0.3882], ["N", "2i", 0.5156, 0.854, 0.5233]], "relaxed_in": "r²SCAN+rVV10", "starting_structure": "a measured one from the Crystallography Open Database"}, "values": {"band_gap_eV": 3.08, "gap_type": "indirect", "valence_top_at": "zone-boundary point k = (0.5, 0, 0)", "conduction_bottom_at": "Γ", "least_direct_gap_eV": 3.35, "least_direct_gap_at": "Γ", "band_gap_with_spin_orbit_eV": 3.08}, "ground_state": {"method": "r²SCAN+rVV10", "program": "dft", "energy_above_hull_meV_per_atom": 135, "band_gap_eV": 2.44, "magnetic_order": "none"}, "notes_on_the_results": {"notes": ["Spin–orbit coupling doesn't change the gap in r²SCAN on this structure, and so is taken not to change HSE06's.", "The remaining notes are on the crystal's structure and ground state.", "Its volume ends 8% smaller than in the measured structure from which it began. The calculation leaves out thermal and zero-point expansion."]}, "run_times": {"this_property": ["HSE06 single point with band energies (74 atoms, 20 k-points, bands at 6 k-points): 62 s on 32 vCPUs (Intel Xeon).", "r²SCAN single point, 2 runs (74 atoms): 13 s (16 k-points) and 52 s (72 k-points) on 16 vCPUs (Intel Xeon).", "r²SCAN single point with band energies, 2 runs (74 atoms, 16 k-points): 20 s (bands at 29 k-points) and 57 s (bands at 95 k-points) on 16 vCPUs (Intel Xeon).", "r²SCAN+SOC single point with band energies (74 atoms, 16 k-points, with a search for the band edges over many further k-points): 82 s on 16 vCPUs (Intel Xeon).", "Together these used 93 vCPU-minutes.", "Of these, the runs added for a study of the band edges with spin–orbit coupling (methods run: r²SCAN, r²SCAN+SOC) used 60 vCPU-minutes.", "A calculation may also rest on runs that weren't added for it."]}}